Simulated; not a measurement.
{"formula": "Sc4NSe3", "space_group": "Cmmm", "property": "optical response and colour of a metal", "method": {"name": "r²SCAN", "program": "dft", "known_error": "In our tests on 21 metals, its reflectance near 633 nm missed the measured one by 4 percentage points in the median, but by 19 to 28 in copper, TiN and AuAl₂, and in an earlier test by 38 in VN."}, "notes": ["The spectrum is that of independent particles, without local fields or spin–orbit coupling. The free electrons' damping isn't calculated, but taken as 0.1 eV. The transitions between bands are smeared by 0.1 eV, and their lifetimes, which would smooth peaks and dips, are left out.", "A reflectance is a flat surface's at normal incidence, and the colour is that of its mirror reflection in daylight. They and ε are means over polarisations. The film is free-standing and has that mean ε, and the sunlight is AM1.5G. The sphere is far smaller than the wavelength, and a value for a range is a mean over photon energy. The dip is the lowest clear local minimum from 390 to 750 nm, and its place is only rough.", "The lowest plasmon is taken as the first energy at which ε₁ rises through zero with an ε₂ under 2, or under 5 if that zero is sharp. The strongest peak of energy loss can lie far higher. Over 8 eV ε₁ often grazes zero, so the plasmon can be many eV wide, and another zero could have counted. Its energy hasn't been tested against measurement."], "values": {"unscreened_plasma_energy_of_free_electrons_eV": 2.68, "least_unscreened_plasma_energy_over_polarisations_eV": 2.09, "polarisation_of_plasmon_and_onset": "along c", "lowest_plasmon_eV": 19.04, "interband_onset_eV": null, "reflectance_percent": {"450 nm": 24, "550 nm": 28, "633 nm": 31, "650 nm": 33}, "permittivity_at_633_nm": {"ε1": 2.0, "ε2": 6.6}, "dip_in_reflectance": {"wavelength_nm": 390, "reflectance_percent": 22}, "interband_ε2": {"0.5 eV": 33, "0.75 eV": 28, "1 eV": 18, "1.25 eV": 11, "1.5 eV": 11, "2 eV": 6.3, "3 eV": 4.7, "5 eV": 8.8}, "colour_CIELAB": {"L*": 60, "a*": 1, "b*": 6, "C*": 6}, "sunlight_absorbed_by_an_opaque_piece_percent": 60, "daylight_through_a_10_nm_film_percent": 56, "width_of_hyperbolic_range_eV": 0.0, "absorption_of_a_small_sphere_in_water_um2_per_um3": {"400 to 700 nm": 19, "700 to 1350 nm": 11}, "mean_interband_ε2_from_800_to_2500_nm": 19}, "structure": {"cell": {"a": 7.545, "b": 10.549, "c": 3.631}, "sites": [["Sc", "4g", 0.2964, 0, 0], ["Sc", "4j", 0, 0.2873, 0.5], ["N", "2c", 0.5, 0, 0.5], ["Se", "2d", 0, 0, 0.5], ["Se", "4e", 0.25, 0.25, 0]], "relaxed_in": "r²SCAN", "starting_structure": "a guess, made by putting other elements into a known structure and scaling its cell"}, "ground_state": {"method": "r²SCAN", "program": "dft", "energy_above_hull_meV_per_atom": 119, "magnetic_order": "none"}, "notes_on_the_results": {"notes": ["The free electrons' plasma energy is 2.68 eV (2.1 along a, 2.4 along b and 3.4 along c). The plasmon is given for light polarised along c, where the crystal conducts best. That polarisation's ε₁ first rises through zero at 1.96 eV, but with an ε₂ of 5.5 that is too damped to count as a plasmon. The lowest zero that is sharp, or has little loss, is the plasmon at 19.04 eV.", "Up to 8 eV, the mean ε₂ of the transitions between bands has local peaks of 32 at 0.6 eV and 9.1 at 4.9 eV. For light polarised along c, the ε₂ of the transitions between bands is already over 1 at 0.3 eV, the lowest energy that is looked at, so no onset is given. A clear window, in which it stays under 1 just above the plasmon, is looked for only where the plasmon lies under 5 eV.", "Between 0.5 and 5 eV, a small sphere of it in water absorbs with its most prominent peak at 1.85 eV, where its cross-section for each volume is 21 μm² per μm³ and ε is −1.3 + 5.8i for the polarisation that absorbs most. By 5 eV that cross-section has risen further, to 39. The sphere's plasmon needs ε₁ near −3.5 and a small ε₂.", "From 1.07 eV to 1.95 eV, ε₁ is negative for one polarisation and positive for another, and that is the widest of several such stretches. But to count as hyperbolic it has to be larger in size than ε₂ in both, and no such range is 0.05 eV wide. Within that stretch it comes nearest at 1.49 eV, where ε is 4.4 + 12i along a, 1.9 + 8.0i along b and −4.7 + 13i along c."]}, "run_times": {"this_property": ["r²SCAN single point with independent-particle optics (8 atoms, 384 k-points, 96-point k-mesh for the optics, 112 bands, k·p interpolation between the k-points): 64 s on 4 vCPUs (AMD EPYC)."]}}